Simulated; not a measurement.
{"step": "HCOOH* → COOH* + H*", "covered_by": "chd*, 3 in the cell, or 1.9 a nm²", "abbreviations": {"chd": "1,3-cyclohexadiene, C6H8"}, "face": "Ru(0001)", "about": "Part of a network of reactions for the thermal atomic layer deposition of Ru on itself. The slab was cut from the crystal at rev-vdW-DF2's lattice (a = 2.711, c = 4.276 Å), and is 6.4 Å thick, with its lowest 50% of atoms held. In rev-vdW-DF2's tests of this slab with Cl, CO and an adatom, a finer k-mesh than the energies' moved an energy of adsorption by up to 0.01 eV (0.5%), a wider cell (where the site was the same) by 0.01 eV (0.6%), and more held layers by 0.07 eV (3.3%), where the percentages are of those energies' mean size.", "method": "Plane-wave PAW DFT in our DFT code. rev-vdW-DF2 made the structures and vibrations, from starts that learned potentials proposed, and r²SCAN+rVV10, optB88-vdW and RPBE are single points on those structures. optB88-vdW is close kin to rev-vdW-DF2, so their agreement shows little. RPBE has no dispersion, so it binds large fragments too weakly, to the slab and to each other. A star marks what is adsorbed. Energies are electronic, with no zero-point energy unless they say so. PET-MAD ran with D3 dispersion. The slab is Ru100, with its lowest 50 atoms held, in a cell of 1.59 nm² by 22.5 Å, with a dipole correction. Its k-mesh is 2×2 shifted for structures and 3×3 shifted for energies, which are extrapolated from a Gaussian smearing of 0.2 eV. Each energy had a search for lower electronic states. rev-vdW-DF2's also tested for a magnet, and the other methods have spin only where it found one. In a bond or a structure the slab's atoms are marked (s) and the layer's (l), and z is from the slab's highest atom under the layer alone. Atoms count as bonded within 1.22 times the sum of their covalent radii plus 0.1 Å, and hollows of different stacking aren't told apart. Wavenumbers are with the slab held still, so by the reduced mass the stretch of a bond to one of its atoms is too low, by up to about half where that atom is much the lighter. The layer is held still too, so the stretch of a heavy atom's bond to one of its light atoms can be several times too low. The layer's copies are spectators, and whatever the equation names is added to them. Every structure has that same count, which stay whole on the slab but are arranged anew, and its energy is taken against the layer alone, as its own search arranged it, which needn't be the lowest way. What is added can squeeze the spectators into the rest of a small cell, which can cost more than on a wide face at this coverage. Only a metal atom that is added, bare or in a complex, may bond to spectators, and not if one of its ligands is their like. Any other bond to one counts as another species, and so as another step. Whether such a layer would form, or last at a process's temperature, isn't tested here. Each reactant and product is at its lowest found, in a cell of its own with the whole layer.", "the_layer_alone_in_rev-vdW-DF2": {"copies_by_their_bonds": {"C to 1 Ru (×3); C to 2 Ru; H to 1 Ru": 3}}, "search": "The learned potential PET-MAD began 18 scans and 40 guesses with the bonds half made, tried tops in 80 further arrangements of the spectators, and refined the lowest. DFT tried 3 of its lowest paths, and a lower one may exist. Moves between sites, of the spectators too, are taken to be faster than the step.", "known_errors": ["Against 15 barriers of small molecules on Ru, Rh, Ir and NiAl, derived from measurements (three are those of functionals that match molecular beams, one of them RPBE), the mean absolute error was 0.41 eV (46% of the mean size) in rev-vdW-DF2, 0.50 (55%) in r²SCAN+rVV10, 0.35 (39%) in optB88-vdW and 0.16 (18%) in RPBE. On average rev-vdW-DF2 put the 7 from the gas 0.56 eV (77%) too low, the 5 splittings on the surface 0.29 eV (31%) too low and the 3 recombinations 0.28 eV (22%) too high. In rev-vdW-DF2, 29 differences between them of over 0.2 eV (0.87 on average) were 58% off, and 86% had the right sign. So rev-vdW-DF2 missed our pass mark (0.2 eV and 25%, with differences under 50% off and 85% right in sign). RPBE met it. Trends between faces are barely tested. No measured case had a halogen, a precursor or a large ligand, or was on Mo or a silicide.", "That check is of clean faces. Among spectators only two values were checked, water's binding among O on Ru and CO's barrier to burning among O on Rh (with 0.44 of a layer, against the measured 0.5), and the mean absolute error was 0.18 eV (20% of the mean size) in rev-vdW-DF2, 0.33 (37%) in r²SCAN+rVV10, 0.18 (21%) in optB88-vdW and 0.27 (30%) in RPBE. These are too few for a pass.", "A lower arrangement may exist. A fragment that is no step's reactant has seldom had such a start.", "Of 161 random states and tops on covered faces, a search twice as long from another seed found one lower by over 0.1 eV for 29 (18%), by 1.12 eV at most, and only a higher one for 25. It found one for 1 of the 2 that had none.", "In 14 random cases with no spin in the narrower cells, VASP's r²SCAN+rVV10 gave the saddles' heights over their two ends within 0.008 eV of this program's on average (1.0% of their mean size), and 0.04 eV at worst."], "outcome": "The top is a saddle that was converged on DFT's forces, with a negative curvature along its mode. DFT relaxations from its two sides gave the structures before and after it. Those could stop at 0.05 eV/Å, so either may be a shelf and no true minimum.", "top_above_the_reactants_eV": {"covered": {"rev-vdW-DF2": 0.26, "r²SCAN+rVV10": 0.1, "optB88-vdW": 0.37, "RPBE": 0.48, "range": "0.38 eV, 126% of their mean size (0.27 eV without RPBE)"}, "clean": {"rev-vdW-DF2": 0.22, "r²SCAN+rVV10": 0.06, "optB88-vdW": 0.34, "RPBE": 0.55}}, "top_above_the_free_molecule_eV": {"covered": {"rev-vdW-DF2": -0.52, "r²SCAN+rVV10": -0.7, "optB88-vdW": -0.52, "RPBE": 0.56, "range": "1.26 eV, 219% of their mean size (0.18 eV without RPBE)", "signs": "differ, but only by RPBE's"}, "clean": {"rev-vdW-DF2": -0.62, "r²SCAN+rVV10": -0.96, "optB88-vdW": -0.52, "RPBE": 0.36}}, "top_above_the_products_eV": {"covered": {"rev-vdW-DF2": 1.01, "r²SCAN+rVV10": 1.14, "optB88-vdW": 0.93, "RPBE": 1.16, "range": "0.23 eV, 22% of their mean size (0.21 eV without RPBE)"}, "clean": {"rev-vdW-DF2": 0.96, "r²SCAN+rVV10": 0.91, "optB88-vdW": 0.98, "RPBE": 1.09}}, "reaction_energy_eV": {"covered": {"rev-vdW-DF2": -0.75, "r²SCAN+rVV10": -1.04, "optB88-vdW": -0.56, "RPBE": -0.67, "range": "0.48 eV, 64% of their mean size (0.48 eV without RPBE)", "signs": "agree"}, "clean": {"rev-vdW-DF2": -0.73, "r²SCAN+rVV10": -0.86, "optB88-vdW": -0.64, "RPBE": -0.55}}, "rise_of_the_top_from_the_clean_face_eV": {"rev-vdW-DF2": 0.1, "r²SCAN+rVV10": 0.26, "optB88-vdW": 0.0, "RPBE": 0.2, "range": "0.26 eV, 186% of their mean size (0.26 eV without RPBE)", "signs": "too near zero to tell"}, "rates": {"about": "By transition-state theory, at kT/h over the highest in free energy of the top and the two sides, with no tunnelling, diffusion or count of equivalent paths. Where two fragments meet, a constant is per site, and is to be multiplied by both coverages. The adsorbate's atoms vibrate harmonically on a rigid slab, with imaginary modes and those under 50 cm⁻¹ raised to that, which understates the entropy of what is loosely bound. They leave out the layer's own vibrations and the entropy of its arrangements.", "°C": [200, 300, 400], "forward": {"rev-vdW-DF2_zero_point_change_to_the_top_eV": -0.12, "rev-vdW-DF2_prefactor_over_the_top_at_300_°C_per_s": "1.9e+12", "log10_rate_constant_per_s": {"rev-vdW-DF2": [10.7, 11.1, 11.3], "r²SCAN+rVV10": [12.4, 12.4, 12.5], "optB88-vdW": [9.5, 10.0, 10.4], "RPBE": [8.4, 9.1, 9.6], "range": [4.0, 3.3, 2.9], "range_without_RPBE": [2.9, 2.4, 2.1]}}, "backward": {"rev-vdW-DF2_zero_point_change_to_the_top_eV": -0.02, "rev-vdW-DF2_prefactor_over_the_top_at_300_°C_per_s": "6.1e+12", "log10_rate_constant_per_s": {"rev-vdW-DF2": [2.2, 4.1, 5.4], "r²SCAN+rVV10": [0.8, 3.0, 4.5], "optB88-vdW": [3.0, 4.8, 6.0], "RPBE": [0.6, 2.8, 4.3], "range": [2.4, 2.0, 1.7], "range_without_RPBE": [2.2, 1.8, 1.5]}}, "from_the_gas": {"about": "Of an ideal gas that is trapped at every collision, and then either leaves or takes this step, on 15 sites a nm². It assumes a free way to where the path begins, which may be a ready hole in the layer, so the real chance may be orders of magnitude lower.", "collisions_per_site_and_s_at_10_Pa": [12000.0, 11000.0, 10000.0], "log10_chance_per_collision_if_the_way_in_is_free": {"rev-vdW-DF2": [0.0, -0.1, -0.2], "r²SCAN+rVV10": [0.0, 0.0, 0.0], "optB88-vdW": [0.0, 0.0, -0.2], "RPBE": [-9.5, -8.6, -7.9], "range": [9.5, 8.6, 7.9], "range_without_RPBE": [0.0, 0.1, 0.2]}}}, "in_rev-vdW-DF2": {"apart": {"HCOOH*": "O to 1 Ru", "H*": "H to 3 Ru", "COOH*": "O to 1 Ru; C to 1 Ru"}, "along_the_path": {"before": {"eV_against_the_top_on_the_structures_mesh": -0.01, "parting_C2–H3_Å": 1.21, "bonded": "O to 1 Ru (×2); C to 2 Ru; H to 1 Ru"}, "top": {"eV_against_the_top_on_the_structures_mesh": 0.0, "parting_C2–H3_Å": 1.35, "bonded": "O to 1 Ru (×2); C to 2 Ru; H to 1 Ru"}, "after": {"eV_against_the_top_on_the_structures_mesh": -0.67, "parting_C2–H3_Å": 2.68, "bonded": "O to 1 Ru (×2); C to 2 Ru; H to 3 Ru"}}, "at_the_top": {"bonds_to_the_slab_Å": {"O1–Ru(s)": [2.2], "C2–Ru(s)": [2.08, 2.33], "H3–Ru(s)": [1.75], "O4–Ru(s)": [2.33]}, "own_bonds_Å": {"O1–C2": 1.28, "C2–H3": 1.35, "C2–O4": 1.44, "O4–H5": 0.98}, "bader_charge_e": -0.61, "bader_charges_e": {"O1": -1.1, "C2": 0.96, "H3": -0.02, "O4": -1.02, "H5": 0.56}, "work_function_eV": {"the_layer_alone": 3.68, "with_it": 3.86}, "wavenumbers_cm-1": "270i 97 160 209 248 314 518 575 741 798 828 1152 1322 1676 3501", "to_the_nearest_spectators_Å": ["O4–H(l) 2.58", "H3–H(l) 2.68", "O1–H(l) 2.75"], "structure_Å": "O1 0.00 0.00 2.03; C2 1.01 0.64 1.57; H3 2.22 0.08 1.74; O4 1.16 1.97 2.11; H5 0.32 2.14 2.59; Ru(s) -0.52 0.12 -0.11; Ru(s) 2.26 0.13 -0.01; Ru(s) 0.87 2.55 -0.12; H(l) 2.05 4.36 2.48; H(l) 3.89 -1.88 2.50; H(l) -2.71 0.25 2.48"}}, "notes": ["Some of the clean face's values are from a cell of another width."], "doubts": ["The barrier to getting through the layer from the gas has no estimate here, and may be what limits this step."], "run_times": ["a search for a fragment's layers with the learned potential PET-MAD (226 atoms): 4,389 s on 16 vCPUs (AMD EPYC).", "anneals by molecular dynamics, and relaxations with a learned potential, and not DFT (142 atoms): 111 s on one shared H100.", "relaxations with a learned potential, and not DFT (142 atoms): 1 s on one shared H100.", "rev-vdW-DF2 relaxation of a slab in our DFT code, 4 runs (142 atoms): 220 to 379 s each on 16 vCPUs (AMD EPYC).", "rev-vdW-DF2 single point on a slab in our DFT code, with a search for lower electronic states, 4 runs (142 to 147 atoms): 122 to 1,961 s each on 16 vCPUs (AMD EPYC, Intel Xeon).", "a search for a fragment's poses with the learned potential PET-MAD (105 atoms): 618 s on 16 vCPUs (AMD EPYC).", "a search for a step's saddles with the learned potential PET-MAD, 2 runs (105 to 147 atoms): 1,559 to 1,946 s each on 16 vCPUs (Intel Xeon).", "a search for a fragment's poses among spectators with the learned potential PET-MAD (147 atoms): 582 s on 16 vCPUs (AMD EPYC).", "rev-vdW-DF2 search for a saddle and its ends in our DFT code, with the learned potential PET-MAD choosing the steps (147 atoms): 2,537 s on 16 vCPUs (Intel Xeon).", "r²SCAN+rVV10 single point on a slab in our DFT code, with a search for lower electronic states, 2 runs (142 to 147 atoms): 384 to 724 s each on 16 vCPUs (AMD EPYC, Intel Xeon).", "optB88-vdW single point on a slab in our DFT code, with a search for lower electronic states, 2 runs (142 to 147 atoms): 116 to 143 s each on 16 vCPUs (AMD EPYC, Intel Xeon).", "RPBE single point on a slab in our DFT code, with a search for lower electronic states, 2 runs (142 to 147 atoms): 112 to 170 s each on 16 vCPUs (AMD EPYC, Intel Xeon).", "rev-vdW-DF2 force constants of an adsorbate by finite differences in our DFT code (147 atoms): 1,275 s on 16 vCPUs (AMD EPYC)."]}